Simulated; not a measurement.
{"formula": "Nb2B3", "space_group": "Cmcm", "property": "relaxed structure and formation energy", "method": {"name": "r²SCAN", "program": "dft", "known_error": "On alloys and other crystals with few anions or none in our tests, it missed measured formation enthalpies by 0.05 eV per atom and volumes by 1.5% on average."}, "notes": ["A learned potential took the relaxation's first steps, and DFT finished it. No distortion of lower symmetry was looked for, except any that an order of spins or orbitals brings, so the crystal may be unstable against one.", "The hull is built from a list of measured and predicted phases of these elements, in the same method. Most of those were relaxed by a learned potential and then loosely by DFT, which in a few left the potential's cell as it was.", "In our tests the cohesive energies of 22 transition metals missed by 0.4 eV per atom on average, and a compound carries its elements' errors in proportion.", "The states at the Fermi level are averaged over about 0.1 eV.", "A label such as Nb1 counts that element's sites, in the structure's order.", "The formation energy is relative to bcc Nb and α-rhombohedral B.", "Our list of phases has no other structure of this formula, so none was compared."], "values": {"formation_energy_eV_per_atom": -0.819, "energy_above_hull_meV_per_atom": 0, "cohesive_energy_eV_per_atom": 7.11, "band_gap_eV": 0.0, "states_at_fermi_level_per_eV_per_atom": 0.27, "unenhanced_sommerfeld_coefficient_mJ_per_K2_per_mol_of_atoms": 0.63, "density_g_per_cm3": 7.19, "volume_Å3_per_atom": 10.08, "magnetic_order": "none", "dimensions_of_bonding": 3, "is_polar": false, "nearest_neighbours_Å": {"B–B": 1.8, "Nb–B": 2.37}, "neighbours": {"Nb1": "12 B (2 at 2.44, 8 at 2.45 and 2 at 2.50 Å) and 8 Nb at 3.04 to 3.31 Å", "Nb2": "7 B (2 at 2.37, 4 at 2.39 and 1 at 2.58 Å) and 10 Nb at 2.93 to 3.31 Å", "B1": "3 B (1 at 1.81 and 2 at 1.84 Å) and 6 Nb (2 at 2.37 and 4 at 2.45 Å)", "B2": "3 B (2 at 1.80 and 1 at 1.81 Å) and 6 Nb (2 at 2.44 and 4 at 2.45 Å)", "B3": "2 B at 1.84 Å (117° apart) and 7 Nb (4 at 2.39, 2 at 2.50 and 1 at 2.58 Å)"}, "lowest_mixture_of_other_formulas": [{"formula": "Nb3B4", "space_group": "Immm", "share_of_atoms": 0.7, "formation_energy_eV_per_atom": -0.837, "structure_is_from": "the Materials Project"}, {"formula": "NbB2", "space_group": "P6/mmm", "share_of_atoms": 0.3, "formation_energy_eV_per_atom": -0.754, "structure_is_from": "the Materials Project"}], "energy_above_that_mixture_meV_per_atom": -7}, "structure": {"cell": {"a": 3.308, "b": 19.487, "c": 3.128}, "sites": [["Nb", "4c", 0, 0.0689, 0.25], ["Nb", "4c", 0, 0.7975, 0.25], ["B", "4c", 0, 0.3844, 0.25], ["B", "4c", 0, 0.477, 0.25], ["B", "4c", 0, 0.6652, 0.25]], "relaxed_in": "r²SCAN", "before_relaxation": {"source": "a calculated one from the Materials Project", "space_group": "Cmcm", "cell": {"a": 3.322, "b": 19.582, "c": 3.138}, "sites": [["Nb", "4c", 0, 0.0689, 0.25], ["Nb", "4c", 0, 0.7976, 0.25], ["B", "4c", 0, 0.3843, 0.25], ["B", "4c", 0, 0.4771, 0.25], ["B", "4c", 0, 0.6649, 0.25]]}}, "notes_on_the_results": {"notes": ["The relaxed crystal is itself among the listed phases, one from the Materials Project, and the Materials Project or the COD lists a sample in its space group.", "No lower state came from starting with parallel spins."]}, "run_times": {"relaxation_and_ground_state": ["r²SCAN single point, 5 runs (10 atoms): from 11 s (324 k-points, light settings) to 58 s (324 k-points, spin-polarised, light settings) on 4 vCPUs (AMD EPYC), summing to 2.5 min.", "r²SCAN relaxation (10 atoms, 384 k-points, 7 steps): 33 s on 16 vCPUs (AMD EPYC).", "r²SCAN single point with band energies (10 atoms, 440 k-points, bands at 387 k-points): 15 s on 16 vCPUs (AMD EPYC).", "Together these used 23 vCPU-minutes."]}}